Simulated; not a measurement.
{"formula": "Ba3Ta2MoO9", "space_group": "P-3m1", "property": "plasma frequency and Fermi velocity", "method": {"name": "r²SCAN+U (U = 2.7 eV on Mo)", "program": "The DFT code and BoltzTraP2 26.3.1", "known_error": "In our tests on 28 metals, its plasma frequencies missed the measured ones by 13% in the median and were mostly too high, most of all in the magnets Fe and FeSn, at 1.7 and 2.6 times the measured."}, "notes": ["BoltzTraP2 interpolated the bands from 2206 irreducible k-points. The sums over the Fermi surface are at 300 K, without spin–orbit coupling. The plasma frequency is Drude's, unscreened. All electrons are taken to have one mean free path λ, which isn't calculated. Correlations that make electrons heavier are left out.", "These figures depend on the U, and this method can leave a real Mott insulator metallic.", "These are the figures of the magnetic order that is given, and can change much with that order.", "The remaining notes are on the crystal's structure and ground state.", "r²SCAN+U can choose the wrong magnetic order, or give one to a crystal that really has none."], "caution": "The crystal's structure or ground state is in some doubt; see the notes after the results.", "values": {"plasma_frequency_eV": 2.6, "rms_fermi_velocity_1e5_m_per_s": 5.37, "resistivity_times_mean_free_path_1e-16_ohm_m2": 40.3, "lowest_plasma_frequency_eV": 2.42, "highest_plasma_frequency_eV": 2.69, "resistivity_times_mean_free_path_along_best_axis_1e-16_ohm_m2": 38.6, "resistivity_times_mean_free_path_along_worst_axis_1e-16_ohm_m2": 44.1, "spin_polarisation_of_current_percent": -100}, "structure": {"cell": {"a": 5.806, "c": 7.126}, "sites": [["Ba", "1a", 0, 0, 0], ["Ba", "2d", "1/3", "2/3", 0.3382], ["Ta", "2d", "1/3", "2/3", 0.8316], ["Mo", "1b", 0, 0, 0.5], ["O", "3e", 0.5, 0, 0], ["O", "6i", 0.1713, 0.8287, 0.6749]], "relaxed_in": "r²SCAN+U (U = 2.7 eV on Mo)", "starting_structure": "a calculated one from the Alexandria database"}, "ground_state": {"method": "r²SCAN+U", "program": "dft", "energy_above_hull_meV_per_atom": 54, "magnetic_order": "ferromagnetic"}, "notes_on_the_results": {"notes": ["The plasma frequency is 2.69 eV in the ab plane and 2.42 along c, with a root mean square of 2.60.", "The resistivity times λ is 38.6 × 10⁻¹⁶ Ω m² in the ab plane and 44.1 along c, with a harmonic mean of 40.3.", "The mean plasma frequency is 0.00 eV for the majority spin and 2.60 eV for the minority spin, which add in squares. In these sums the two spins have 0.00 and 0.12 states per eV and atom. With one relaxation time, the current's spin polarisation is 100%, in favour of the minority spin.", "The remaining notes are on the crystal's structure and ground state.", "The lowest calculated mixture of competing phases rests on the fitted energy of Mo, with which that metal's compounds are usually off by 0.1 eV for each of its atoms, and seldom by over 0.3. Alloys and other metal-rich compounds of Mo are left out in r²SCAN+U, and one of them might lower the mixture.", "The Mo ions lie on a symmetry axis and, by a rough count from the net moment, may have their d level partly filled, and no run started from a Jahn–Teller distortion that alternates from ion to ion. So r²SCAN+U could have missed a gap that needs such a distortion, or an order of the orbitals or charges.", "The ground state's Fermi level lies about 0.8 eV above a gap of about 1.3 eV, with 1 electron between them for every 15 atoms.", "The crystal comes out as a metal with its U, which suits insulators: a U favours moments, and an order of charges or orbitals that would open a gap can be missed."]}, "run_times": {"this_property": ["r²SCAN+U single point with band energies, 12 runs (15 atoms, 525 k-points, spin-polarised): from 17 s (bands at 55 k-points) to 56 s (bands at 552 k-points) on 16 vCPUs (AMD EPYC), summing to 8.6 min.", "BoltzTraP2, band interpolation and Boltzmann transport, 5 runs (15 atoms, 6 bands): from 3 s (55 irreducible k-points) to 35 s (2,206 irreducible k-points) on 4 vCPUs (AMD EPYC), summing to 52 s.", "Together these used 2.3 vCPU-hours."]}}